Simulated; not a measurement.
{"formula": "Cu3Mg2SbO6", "space_group": "R-3c", "property": "spin–orbit splittings at the band edges", "method": {"name": "r²SCAN with spin–orbit coupling", "program": "dft", "known_error": "In our tests on 11 semiconductors with no atom heavier than tellurium, r²SCAN's split-off energies were typically 5% under the measured ones (in Carrier and Wei, arXiv:cond-mat/0403409), while its gaps are usually too narrow, and its spin splittings have had only one test against measurement (Sakano et al., arXiv:1205.3005)."}, "notes": ["The bands, and so the gap, were made self-consistent with spin–orbit coupling, with no atom moved.", "The crystal has an inversion, which with time reversal keeps every level twofold, so no band's spins are split.", "The remaining notes are on the crystal's structure and ground state.", "r²SCAN puts Cu's and Ag's filled d levels too high, so such a compound's gap is typically 0.8 to 1.5 eV too narrow, and can close."], "values": {"r²SCAN_gap_without_the_coupling_eV": 1.43, "r²SCAN_gap_with_the_coupling_eV": 1.43, "valence_top_at": "Γ", "conduction_bottom_at": "Γ", "valence_spin_splitting_meV": 0, "valence_spin_splitting_coefficient_α_eV_Å": 0, "conduction_spin_splitting_meV": 0, "conduction_spin_splitting_coefficient_α_eV_Å": 0}, "structure": {"cell": {"a": 5.351, "c": 34.383}, "sites": [["Cu", "18e", 0.3482, 0, 0.25], ["Mg", "12c", 0, 0, 0.1671], ["Sb", "6b", 0, 0, 0], ["O", "36f", 0.0012, 0.3203, 0.5299]], "relaxed_in": "r²SCAN", "starting_structure": "a calculated one from the Open Quantum Materials Database"}, "ground_state": {"method": "r²SCAN", "program": "dft", "energy_above_hull_meV_per_atom": 0, "magnetic_order": "none"}, "notes_on_the_results": {"notes": ["Without the coupling, neither edge is a threefold level that lies clear of the other bands, so no split-off energy is given."]}, "run_times": {"this_property": ["r²SCAN+SOC single point with band energies (24 atoms, 49 k-points, with a search for the band edges over many further k-points): 24 s on 16 vCPUs (AMD EPYC)."]}}